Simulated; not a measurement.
{"material": "CoAl(110) on WSi-ended W₅Si₃(110) (W₅Si₃ structure)", "family": "metal films on silicides and a germanide", "design": {"metal": "CoAl(110)", "substrate": "W5Si3(110):WSi"}, "interface": "CoAl(110) on WSi-ended W₅Si₃(110) (W₅Si₃ structure)", "metal_structure": "caesium chloride", "model": "A clean film on a clean face, at 0 K. It is strained to a common cell with at least six of its atoms to a layer, and never to a smaller one or a multiple of that, even where the two lattices match, so it usually meets the face at many different sites. The work of adhesion is the work to part them, or twice the metal's surface energy if that is less. The contact angle follows from it by the Young–Dupré equation.", "method": "r²SCAN+rVV10 with PAW at 450 eV, in the DFT code. The learned potential PET-MAD searched for the face's reconstruction and the film's placing, and DFT relaxed the lowest that it found, with the ceramic's lower half held and the film's outer layers rigid. There is no dipole correction. Each material's crystal and surface energy, and an insulator's band edges, were calculated once beforehand, and aren't among this design's timed runs.", "check_against_measurements": {"summary": "No measurement of wetting was found for these crystals, so the values are unchecked. On insulating oxides and halides, the same method's changes were 0.73 J/m² off, against 0.84 for predicting none.", "properties": {}}, "warnings": ["This face's ending names its highest atoms, or an ionic crystal's highest cation, which needn't make up its whole outer plane.", "The film is perfectly ordered, and none of its elements is let gather at a face. Its contact angle is only formal."], "work_of_adhesion_J_per_m2": 4.2, "work_to_part_J_per_m2": 4.2, "work_to_part_before_sides_relax_J_per_m2": 5.04, "work_to_part_by_PET_MAD_J_per_m2": 3.57, "given_back_as_sides_relax_J_per_m2": {"film": 0.62, "ceramic": 0.23}, "contact_angle_degrees": 55, "metal_surface_energy_J_per_m2": 2.67, "ceramic_surface_energy_mean_of_both_faces_J_per_m2": 2.75, "first_layer_above_highest_ceramic_atom_angstrom": 1.91, "first_layer_to_nearest_ceramic_atom": {"Al–W": {"least_angstrom": 2.42, "mean_angstrom": 2.71, "film_atoms": 6, "film_atoms_near_the_least": 3, "near_means_within_angstrom": 0.35}, "Al–Si": {"least_angstrom": 2.47, "mean_angstrom": 3.17, "film_atoms": 6, "film_atoms_near_the_least": 3, "near_means_within_angstrom": 0.35}, "Co–W": {"least_angstrom": 2.25, "mean_angstrom": 2.63, "film_atoms": 6, "film_atoms_near_the_least": 2, "near_means_within_angstrom": 0.35}, "Co–Si": {"least_angstrom": 2.27, "mean_angstrom": 3.09, "film_atoms": 6, "film_atoms_near_the_least": 3, "near_means_within_angstrom": 0.35}}, "in_the_top_angstrom_of_a_cell_of_the_bare_face": "1 Si and 2 W", "area_angstrom2": 66.9, "film_principal_strains": [0.0102, -0.0164], "angle_as_laid_between_film_shortest_in_plane_bond_and_face_shortest_repeat_degrees": 0.0, "k_mesh": [5, 2, 1], "crystals": ["W₅Si₃ is indexed in I4/mcm, with a = 9.601 Å, c = 4.930 Å, as DFT relaxed it. It started from the Materials Project's entry mp-31219, which PET-MAD relaxed first.", "CoAl is indexed in Pm-3m, with a = 2.818 Å, as DFT relaxed it. It started from the Materials Project's entry mp-284, which PET-MAD relaxed first."], "structure_relaxed_by_PET_MAD": {"cell_angstrom": [[1.683, -4.634, 0.0], [12.762, 4.634, 0.0], [0.0, 0.0, 31.565]], "elements": ["W", "W", "W", "W", "Si", "Si", "W", "W", "W", "W", "Si", "Si", "Si", "Si", "W", "W", "W", "W", "W", "W", "W", "W", "Si", "Si", "W", "W", "W", "W", "Si", "Si", "Si", "Si", "W", "W", "W", "W", "Si", "Si", "W", "W", "W", "W", "Si", "Si", "Si", "Si", "W", "W", "W", "W", "W", "W", "W", "W", "Si", "Si", "W", "W", "W", "W", "Si", "Si", "Si", "Si", "Al", "Al", "Al", "Al", "Al", "Al", "Co", "Co", "Co", "Co", "Co", "Co", "Al", "Al", "Al", "Al", "Al", "Al", "Co", "Co", "Co", "Co", "Co", "Co", "Al", "Al", "Al", "Al", "Al", "Al", "Co", "Co", "Co", "Co", "Co", "Co", "Al", "Al", "Al", "Al", "Al", "Al", "Co", "Co", "Co", "Co", "Co", "Co"], "positions_angstrom": [[9.056, 0.673, 17.93], [3.556, -3.98, 17.86], [11.757, 1.594, 17.968], [6.198, -2.979, 18.097], [11.358, -1.289, 18.02], [4.0, -1.189, 18.008], [13.586, -0.29, 17.184], [6.316, -0.336, 17.185], [8.992, -1.955, 17.14], [1.727, -1.972, 17.138], [8.235, 0.359, 15.647], [2.688, -4.251, 15.612], [12.575, 1.956, 15.676], [5.348, 1.94, 15.722], [9.983, 2.312, 15.671], [4.445, -2.316, 15.685], [10.851, -0.011, 15.703], [3.621, -0.006, 15.682], [9.0, -1.975, 14.345], [1.783, -1.966, 14.336], [11.797, 4.285, 14.337], [6.26, -0.35, 14.34], [9.56, 3.477, 13.396], [4.032, -1.167, 13.394], [11.691, 1.618, 13.297], [4.475, 1.625, 13.302], [9.138, 0.69, 13.289], [3.604, -3.941, 13.28], [1.261, -3.475, 12.293], [6.801, 1.158, 12.296], [0.416, -1.158, 12.292], [7.64, -1.159, 12.294], [9.972, -1.624, 11.274], [2.75, -1.624, 11.274], [10.854, 3.941, 11.274], [5.314, -0.693, 11.274], [10.413, 1.159, 11.167], [3.19, 1.159, 11.167], [12.662, 1.975, 10.247], [7.122, -2.659, 10.247], [8.164, 0.342, 10.247], [0.942, 0.342, 10.247], [9.106, -1.939, 8.897], [1.884, -1.939, 8.897], [13.403, -0.378, 8.897], [6.18, -0.378, 8.897], [10.831, 0.008, 8.89], [3.608, 0.008, 8.89], [9.996, 2.309, 8.89], [4.456, -2.325, 8.89], [8.205, 0.357, 7.539], [2.666, -4.277, 7.539], [12.621, 1.96, 7.539], [7.081, -2.674, 7.539], [10.413, 1.159, 6.473], [4.873, -3.475, 6.473], [10.852, 3.94, 6.581], [5.313, -0.694, 6.581], [9.974, -1.622, 6.581], [2.752, -1.622, 6.581], [13.183, 3.476, 5.501], [7.643, -1.159, 5.501], [1.263, -3.476, 5.5], [6.803, 1.159, 5.5], [15.046, -0.934, 19.679], [26.335, 1.557, 20.398], [16.71, 1.67, 20.178], [21.458, 1.499, 19.732], [19.94, -0.707, 20.013], [22.977, 3.945, 20.136], [17.498, -0.659, 20.019], [15.947, -3.228, 19.706], [19.111, 1.594, 20.374], [23.96, 1.647, 20.079], [22.31, -0.826, 19.782], [25.385, 3.873, 19.898], [16.71, -1.923, 21.981], [13.517, 0.399, 22.016], [18.263, 0.372, 22.134], [23.082, 0.43, 22.016], [19.902, 2.82, 22.106], [24.676, 2.779, 22.103], [15.87, 0.389, 22.05], [14.352, -1.86, 22.118], [19.142, -1.883, 22.111], [22.269, 2.726, 22.043], [20.709, 0.447, 22.066], [25.5, 0.412, 22.161], [15.106, -0.732, 24.073], [26.302, 1.585, 24.073], [16.672, 1.585, 24.073], [21.486, 1.585, 24.073], [19.92, -0.732, 24.073], [23.053, 3.902, 24.073], [17.513, -0.732, 24.073], [15.947, -3.049, 24.073], [19.079, 1.585, 24.073], [23.894, 1.585, 24.073], [22.328, -0.732, 24.073], [25.46, 3.902, 24.073], [16.73, -1.89, 26.065], [13.481, 0.427, 26.065], [18.296, 0.427, 26.065], [23.111, 0.427, 26.065], [19.862, 2.744, 26.065], [24.677, 2.744, 26.065], [15.889, 0.427, 26.065], [14.323, -1.89, 26.065], [19.138, -1.89, 26.065], [22.27, 2.744, 26.065], [20.704, 0.427, 26.065], [25.518, 0.427, 26.065]]}, "structure_relaxed_by_DFT": {"cell_angstrom": [[1.683, -4.634, 0.0], [12.762, 4.634, 0.0], [0.0, 0.0, 31.565]], "elements": ["W", "W", "W", "W", "Si", "Si", "W", "W", "W", "W", "Si", "Si", "Si", "Si", "W", "W", "W", "W", "W", "W", "W", "W", "Si", "Si", "W", "W", "W", "W", "Si", "Si", "Si", "Si", "W", "W", "W", "W", "Si", "Si", "W", "W", "W", "W", "Si", "Si", "Si", "Si", "W", "W", "W", "W", "W", "W", "W", "W", "Si", "Si", "W", "W", "W", "W", "Si", "Si", "Si", "Si", "Al", "Al", "Al", "Al", "Al", "Al", "Co", "Co", "Co", "Co", "Co", "Co", "Al", "Al", "Al", "Al", "Al", "Al", "Co", "Co", "Co", "Co", "Co", "Co", "Al", "Al", "Al", "Al", "Al", "Al", "Co", "Co", "Co", "Co", "Co", "Co", "Al", "Al", "Al", "Al", "Al", "Al", "Co", "Co", "Co", "Co", "Co", "Co"], "positions_angstrom": [[9.071, 0.646, 17.877], [3.548, -3.979, 17.828], [11.746, 1.566, 17.931], [6.161, -2.98, 18.048], [11.369, -1.329, 17.984], [4.015, -1.184, 17.942], [13.586, -0.285, 17.151], [6.342, -0.327, 17.166], [8.96, -1.955, 17.153], [1.686, -1.99, 17.164], [8.216, 0.359, 15.61], [2.695, -4.245, 15.588], [12.55, 1.951, 15.66], [5.346, 1.928, 15.71], [9.956, 2.292, 15.643], [4.438, -2.313, 15.619], [10.826, -0.031, 15.666], [3.609, -0.006, 15.648], [9.0, -1.973, 14.331], [1.779, -1.96, 14.34], [11.788, 4.279, 14.354], [6.245, -0.358, 14.317], [9.56, 3.475, 13.379], [4.019, -1.152, 13.371], [11.698, 1.621, 13.288], [4.496, 1.629, 13.302], [9.128, 0.69, 13.282], [3.59, -3.938, 13.272], [1.258, -3.474, 12.298], [6.804, 1.159, 12.288], [0.416, -1.158, 12.292], [7.644, -1.16, 12.288], [9.972, -1.624, 11.274], [2.75, -1.624, 11.274], [10.854, 3.941, 11.274], [5.314, -0.693, 11.274], [10.413, 1.159, 11.167], [3.19, 1.159, 11.167], [12.662, 1.975, 10.247], [7.122, -2.659, 10.247], [8.164, 0.342, 10.247], [0.942, 0.342, 10.247], [9.106, -1.939, 8.897], [1.884, -1.939, 8.897], [13.403, -0.378, 8.897], [6.18, -0.378, 8.897], [10.831, 0.008, 8.89], [3.608, 0.008, 8.89], [9.996, 2.309, 8.89], [4.456, -2.325, 8.89], [8.205, 0.357, 7.539], [2.666, -4.277, 7.539], [12.621, 1.96, 7.539], [7.081, -2.674, 7.539], [10.413, 1.159, 6.473], [4.873, -3.475, 6.473], [10.852, 3.94, 6.581], [5.313, -0.694, 6.581], [9.974, -1.622, 6.581], [2.752, -1.622, 6.581], [13.183, 3.476, 5.501], [7.643, -1.159, 5.501], [1.263, -3.476, 5.5], [6.803, 1.159, 5.5], [15.048, -0.914, 19.67], [26.32, 1.555, 20.346], [16.715, 1.672, 20.121], [21.457, 1.514, 19.704], [19.948, -0.712, 19.964], [22.981, 3.954, 20.077], [17.5, -0.658, 19.936], [15.926, -3.225, 19.696], [19.108, 1.596, 20.29], [23.948, 1.652, 20.012], [22.322, -0.796, 19.794], [25.379, 3.872, 19.845], [16.719, -1.917, 21.929], [13.511, 0.401, 21.967], [18.266, 0.382, 22.065], [23.084, 0.427, 21.964], [19.897, 2.813, 22.046], [24.679, 2.77, 22.041], [15.864, 0.39, 21.967], [14.361, -1.857, 22.04], [19.138, -1.873, 22.046], [22.268, 2.723, 21.968], [20.71, 0.448, 22.001], [25.502, 0.4, 22.093], [15.108, -0.733, 24.01], [26.304, 1.585, 24.01], [16.674, 1.585, 24.01], [21.489, 1.585, 24.01], [19.923, -0.733, 24.01], [23.055, 3.902, 24.01], [17.515, -0.733, 24.01], [15.949, -3.05, 24.01], [19.081, 1.585, 24.01], [23.896, 1.585, 24.01], [22.33, -0.733, 24.01], [25.462, 3.902, 24.01], [16.732, -1.891, 26.002], [13.483, 0.426, 26.002], [18.298, 0.426, 26.002], [23.113, 0.426, 26.002], [19.864, 2.743, 26.002], [24.679, 2.743, 26.002], [15.891, 0.426, 26.002], [14.325, -1.891, 26.002], [19.14, -1.891, 26.002], [22.272, 2.743, 26.002], [20.706, 0.426, 26.002], [25.521, 0.426, 26.002]]}, "run_times": ["search of a film's placings with PET-MAD (112 atoms): 96 s on 16 vCPUs (AMD EPYC).", "r²SCAN+rVV10 relaxation of a slab, 5 runs (48 to 112 atoms): 27 to 458 s each on 16 vCPUs (AMD EPYC, Intel Xeon)."]}